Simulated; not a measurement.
{"formula": "Ti2ICl5", "space_group": "Amm2", "property": "effective masses", "method": {"name": "r²SCAN+U+rVV10 without spin–orbit coupling or phonons, as the bare bands' conductivity masses, averaged over each edge's carriers at 300 K", "program": "The DFT code and BoltzTraP2 26.3.1"}, "notes": ["A carrier's mass is the harmonic mean over directions.", "The distance to the next band is the least at one k-point, among the states within 0.1 eV of the edge.", "Spin–orbit coupling on its heavy atoms can change the masses markedly.", "The moments are held in their order, which a real crystal may have lost at 300 K. Another order, even of nearly the same energy, can halve or double a heavy mass.", "These masses can depend strongly on the U, and with the same U two codes differed by a quarter in one of our tests. Real carriers in such a crystal may hop as small polarons, which are left out.", "Coordinates of k are in the reciprocal axes of the conventional cell.", "The remaining notes are on the crystal's structure and ground state.", "In our tests on five chlorides and bromides, the gap in r²SCAN with a U was up to 1.5 eV too narrow.", "r²SCAN+U+rVV10 can choose the wrong magnetic order, or give one to a crystal that really has none.", "A U can give moments to a compound with one d electron that really has none, as it does the metal SrVO₃, and VO₂, whose ions really pair."], "caution": "Some of these results are doubtful; see the notes after them.", "structure": {"cell": {"a": 5.992, "b": 10.866, "c": 6.699}, "sites": [["Ti", "4c", 0.2529, 0, 0], ["I", "2a", 0, 0, 0.3481], ["Cl", "2b", 0.5, 0, 0.7091], ["Cl", "4d", 0, 0.1523, 0.8601], ["Cl", "4e", 0.5, 0.1564, 0.1342]], "relaxed_in": "r²SCAN+U+rVV10 (U = 1.4 eV on Ti)", "starting_structure": "a calculated one from the Open Quantum Materials Database"}, "values": {"electron_mass_mₑ": 8.1, "electron_masses_by_direction_mₑ": {"along a": 4.1, "along c": 11, "along b": 26}, "electron_density_of_states_mass_mₑ": 14, "effective_density_of_conduction_states_at_300_K_per_cm3": 1.3e+21, "conduction_bottom_at": "near k = (0.5, 0, 0.56)", "distance_to_the_next_conduction_band_of_its_spin_eV": 0.0, "hole_mass_mₑ": 2.2, "hole_masses_by_direction_mₑ": {"along a": 0.93, "along c": 3.5, "along b": 48}, "hole_density_of_states_mass_mₑ": 4.9, "effective_density_of_valence_states_at_300_K_per_cm3": 2.7e+20, "valence_top_at": "zone-boundary point k = (0.5, 0.5, 0.5)", "distance_to_the_next_valence_band_of_its_spin_eV": 0.73}, "ground_state": {"method": "r²SCAN+U+rVV10", "program": "dft", "energy_above_hull_meV_per_atom": 39, "magnetic_order": "antiferromagnetic"}, "notes_on_the_results": {"notes": ["The conduction band comes within 0.02 eV of its bottom at the zone-boundary point k = (0.5, 0.5, 0.5) too."], "on_the_method": {"known_error": "We have no test on magnets or on bands as narrow as its electrons', whose masses depend strongly on the functional and the U, and whose real carriers often hop as small polarons."}}, "run_times": {"this_property": ["r²SCAN+U+rVV10 single point with band energies, 6 runs (8 atoms, 180 k-points, spin-polarised): from 15 s (bands at 1 k-point) to 82 s (bands at 261 k-points) on 16 vCPUs, summing to 4.2 min.", "BoltzTraP2, band interpolation and Boltzmann transport (8 atoms, 6 bands, 587 irreducible k-points): 6 s on 4 vCPUs (Intel Xeon).", "Together these used 68 vCPU-minutes."]}}